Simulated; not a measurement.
{"formula": "C7H7MnN7O", "space_group": "Cc", "property": "Bader charges", "method": {"name": "r²SCAN+rVV10, with Bader's analysis of the density", "program": "our DFT code", "known_error": "In our tests on over 100 crystals, our DFT code's and VASP's mean charges of an element differed by 0.01 e in the median, and by about 0.3 e at most, in perchlorates, where our DFT code's match a calculation with all the electrons."}, "notes": ["Sites are numbered by element in the order of the structure's list, and are given only where an element's atoms differ by 0.05 e or more.", "A Bader charge is not an oxidation state: in a salt it's usually smaller, and in an alloy it also counts how the atoms share the space.", "Our own script averages the atoms' charges, and gives any maximum of the density on a bond between two like atoms of a non-metal or metalloid to those atoms.", "The remaining notes are on the crystal's structure and ground state.", "r²SCAN makes azides too stable beside N₂. So an azide can seem stable though the real one would release energy by giving off N₂.", "Without a U, the gap in r²SCAN+rVV10 of a compound with moments on an open d shell can be several times too narrow.", "r²SCAN+rVV10 can choose the wrong magnetic order, or give one to a crystal that really has none."], "structure": {"cell": {"a": 11.218, "b": 11.21, "c": 8.487, "beta": 115.63}, "sites": [["Mn", "4a", 0.0006, 0.173, 0.002], ["C", "4a", 0.0941, 0.3964, 0.5924], ["C", "4a", 0.1395, 0.4866, 0.521], ["C", "4a", 0.1601, 0.2878, 0.6313], ["C", "4a", 0.2498, 0.4656, 0.4904], ["C", "4a", 0.2698, 0.2742, 0.597], ["C", "4a", 0.3127, 0.0624, 0.7222], ["C", "4a", 0.35, 0.1632, 0.6388], ["O", "4a", 0.4473, 0.1585, 0.6073], ["N", "4a", 0.0471, 0.0594, 0.3421], ["N", "4a", 0.1018, 0.1153, 0.2762], ["N", "4a", 0.1893, 0.2243, 0.0212], ["N", "4a", 0.2949, 0.2356, 0.1372], ["N", "4a", 0.3133, 0.3617, 0.5265], ["N", "4a", 0.4026, 0.2456, 0.2479], ["N", "4a", 0.4929, 0.5062, 0.4112], ["H", "4a", 0.0097, 0.4102, 0.6204], ["H", "4a", 0.0921, 0.4271, 0.9907], ["H", "4a", 0.1269, 0.2164, 0.6884], ["H", "4a", 0.2143, 0.0285, 0.637], ["H", "4a", 0.2899, 0.466, 0.9366], ["H", "4a", 0.3055, 0.0927, 0.8403], ["H", "4a", 0.3843, -0.0096, 0.7548]], "relaxed_in": "r²SCAN+rVV10", "starting_structure": "a measured one from the Crystallography Open Database"}, "values": {"mean_charges_e": {"Mn": 1.56, "C": 0.28, "O": -1.21, "N": -0.42, "H": 0.09}, "charges_of_unlike_sites_e": {"C1": -0.02, "C2": -0.01, "C3": -0.01, "C4": 0.56, "C5": 0.52, "C6": -0.06, "C7": 0.98, "N1": -0.22, "N2": -0.27, "N3": -0.31, "N4": -0.2, "N5": -1.34, "N6": -0.29, "N7": -0.31, "H1": 0.09, "H2": 0.11, "H3": 0.11, "H4": 0.1, "H5": 0.11, "H6": 0.06, "H7": 0.06}, "mean_basin_volumes_Å3": {"Mn": 10.0, "C": 9.9, "O": 16.8, "N": 14.3, "H": 5.8}}, "ground_state": {"method": "r²SCAN+rVV10", "program": "our DFT code", "energy_above_hull_meV_per_atom": 319, "magnetic_order": "antiferromagnetic"}, "run_times": {"this_property": ["Our DFT code, r²SCAN+rVV10 single point with Bader charges (46 atoms, 100 k-points, spin-polarised): 2.3 min on 16 vCPUs (AMD EPYC)."]}}